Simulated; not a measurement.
{"defect": "a dangling bond on Si, backed by two C and one N", "passivant": "Cl", "place": "0.7 Å into the 4H-SiC from interface 2, 4H-SiC(11-20) under nitrided SiO₂", "stack": "nitrided SiO₂ on 4H-SiC(11-20)", "series": ["one dangling bond's passivants (at H164, a dangling bond on Si, backed by two C and one N) in a stack of nitrided SiO₂ on 4H-SiC(11-20), by the passivant", "Cl on the dangling bonds in a stack of nitrided SiO₂ on 4H-SiC(11-20)"], "model": "The clean cell has 251 atoms and is 10.7 × 10.1 Å in the plane. It repeats 15 Å of 4H-SiC and 12 Å of amorphous SiO₂, with no vacuum. In the plane the 4H-SiC has r²SCAN's lattice constant (a = 3.078 Å). The film is one small, fully bonded network of about 2.3 g/cm³, which stands in for the glass. Each face has seven Si–O and one C–Si bonds to the film, with six threefold N atoms in place of C. The cell is one of 48 networks that were annealed by switching bonds under a model of springs, with four H atoms on chosen sorts of site. The learned potential PET-MAD relaxed the lowest, and r²SCAN chose among eight for a low energy, a clean gap, a small field in the channel and a usual density. The cell was aged until 47 anneals and pushes with PET-MAD proposed nothing that r²SCAN put 0.01 eV lower. r²SCAN then relaxed its atoms and its period. A real interface has many local structures, and this is only one.", "method": "Plane-wave PAW DFT in our DFT code, with waves that fade out about a cutoff of 510 eV and end at 561, the one k-point (¼, ¼, ¼) and 0.01 eV of Gaussian smearing. The meta-GGA r²SCAN and the screened hybrid HSE06 each relaxed all the atoms, at a fixed lattice. The learned potential PET-MAD, which knows no charge, relaxed 12 starts of the bare defect and 40 with the passivant, and proposed their forms. Rough neutral single points, and then the relaxed states' orbitals, suggested which charges could be stable with the Fermi level between about -1.6 and 4.7 eV on HSE06's scale below. No charge past ±4 was tried, nor past ±2 in a cell that differs from the clean one only by an O atom or an added H. r²SCAN relaxed the likeliest forms, and any that were built by rule, with the charge +1, 0 or −1 when bare and +2, +1 or 0 with the passivant. In each charge that the passivated one held, it also relaxed any new form among the lowest two that another learned potential found from those forms and 32 or more distortions. For the passivated defect that search had two rounds, whose starts and forms are counted together, repeats included. The second had more and other distortions, and handed up to twice as many forms to r²SCAN. HSE06 relaxed the lowest of them, and further starts. Each charge's lowest state was then solved again with a free spin and a search for lower electronic states. A charge counts only if it stays at the defect, and its periodic images are removed by this study's own solution of Komsa and Pasquarello's model for layered dielectrics. The single points are only of the charges that HSE06 holds. So small a cell can't show a shallow level. A layer's band edges are calculated apart, in the same functional on a k-mesh, and lined up by the potential at its inner atoms. They are the bulk material's, and lack a thin layer's confinement, though a monolayer's are those of the lone sheet. A crystal's have r²SCAN's shift from spin–orbit coupling, which nothing else has, and a glass's lie in the tails of its bands. No energy has vibrations or temperature.", "known_errors": "Against 10 measured activation energies of H₂'s reaction with dangling bonds and of the H's loss, with zero-point terms, HSE06 was 0.35 eV off on average (16% of their size). That missed our marks, but beat predicting no change between like cases. The others' mean misses were: HISS 0.36 eV (17%), r²SCAN 0.39 eV (18%). At the Si and Ge of a channel, its barriers counted from H₂ in the gas were on average 0.33 eV too low (21%), and its energies to free an H atom 0.48 eV too high (18%). Some of the measured barriers count from H₂ dissolved in the oxide, which could move that first error by 0.1 eV (6%) either way. Those are all in Si, SiGe, SiC or SiO₂, and no other material's, passivant's or step's energy was checked. r²SCAN's anharmonic X–H stretches were on average 2.6% from 12 measured ones, some of them on free surfaces. That failed our check, as it did no better between like cases than predicting no change. Against 10 measured levels of dangling bonds at Si and SiC under SiO₂, HSE06 was 0.58 eV off on average (28% of the gap). That failed our check, as it did no better between like cases than predicting no change. On Si its +1/0 levels were on average 0.31 eV too low (28%), and its 0/−1 levels 0.13 eV too high (12%). On SiC those of a C adatom over a second-layer C, which may not be the measured centre, were 2.01 eV too high (62%). On the hollow site, which was tried afterwards, its +1/0 level was 0.43 eV too low (13%), and its 0/−1 level 0.92 eV too high (28%). Against 46 measured levels of main-group defects in bulk crystals, placed in the middle of such stacks' channels, HSE06 gave a value for 43, and was 0.13 eV off on average (7% of the gap). That missed our marks, but beat predicting no change between like cases. Against 24 measured levels of transition metals placed likewise, HSE06 was 0.18 eV off on average (13% of the gap). That passed our check. Against 9 measured levels in insulators, which are less surely assigned, HSE06 gave a value for 7, and was 0.54 eV off on average (8% of the insulator's calculated gap), mostly too low. That missed our marks, but beat predicting no change between like cases. Against 36 measured valence offsets at insulators, HSE06 was 0.73 eV off on average (36% of their size), mostly too low. That missed our marks, but beat predicting no change between like cases. HSE06's isotropic hyperfine couplings were a median of 22% from 9 measured ones. That missed our marks, but beat predicting no change between like cases. A 4×4 k-mesh moved r²SCAN's formation energies of seven defects by up to 0.03 eV (about 1%) in a stack on Si that is 12 Å wide, and a Si vacancy's by 0.18 eV (about 5%) in one of 11 Å. The search for forms had one round unless the method says two, and it can miss a lower one, above all in a glass. After one round, a harder search put some charge over 0.1 eV lower in r²SCAN in 18 of 70 random defects, by 0.55 eV on average (19% of those formation energies) and up to 1.3. After two, a third round did so in 8 of 50 others, by 0.47 eV on average (23% of those formation energies) and up to 1.0. A state with fewer than two unpaired electrons had our DFT code's light search for lower electronic states, and its standard one lowered none of 180 such states. In 139 defects, VASP's r²SCAN levels on the same structures differed by 0.02 eV on average (0.8% of the first layer's HSE06 gap). In 73 cases drawn at random, a wider search from another seed found a passivated form over 0.1 eV lower in r²SCAN for 21, by up to 3.44 eV (74% of its binding energy). In 69 cases, VASP's r²SCAN binding energy on the same structures differed by 0.03 eV on average (0.5%).", "notes": ["The stack was built round an H atom at this site, so a larger passivant may have less room than one that was there as the insulator grew.", "In each charge the search preferred forms in which the passivant stays as a cap on that atom. One with other bonds can be lower.", "With the passivant: Other charges were tried only in r²SCAN, which gave none that HSE06 took up. This cell can't show a shallow level.", "With the passivant: The defect may have further levels in its own layer's wider gap, since a charge whose orbital lies in the bands of 4H-SiC can't be kept on it here."], "conventions": "Edges, levels and orbitals count from each functional's own valence edge of 4H-SiC, where that layer comes nearest to the bare defect. A built-in field makes that edge vary with depth, which moves any energy that changes the charge. A binding energy is what it takes to remove the passivant, and a reaction energy is negative where passivation gives energy off. An energy at an edge or at mid-gap has the Fermi level there in 4H-SiC, and each defect in its lowest held charge. Atoms keep their numbers in the clean stack, added ones follow those, and z runs across the layers. Each near atom is at its periodic image nearest the defect, so a bond may cross the cell's edge. An IAO charge is an atom's charge in our DFT code's intrinsic atomic orbitals.", "band_edges_eV": {"HSE06": {"4H-SiC": {"valence": 0.0, "conduction": 3.13}, "amorphous SiO₂": {"valence": -2.6, "conduction": 4.88}}, "HISS": {"4H-SiC": {"valence": 0.0, "conduction": 3.67}, "amorphous SiO₂": {"valence": -2.97, "conduction": 5.57}}, "TASK": {"4H-SiC": {"valence": 0.0, "conduction": 2.96}, "amorphous SiO₂": {"valence": -2.42, "conduction": 6.07}}, "r²SCAN": {"4H-SiC": {"valence": 0.0, "conduction": 2.6}, "amorphous SiO₂": {"valence": -2.16, "conduction": 4.2}}, "G₀W₀ from HSE06, in the bulk crystal, on HSE06's scale, with no like correction to the defect's levels": {"known_error": "G₀W₀'s edges aren't shown to be better than the hybrids'. It has no vertex terms or vibrations, its gap of Si is 1.41 eV, or 26% over the 1.12 measured at room temperature, and a start from r²SCAN made seven crystals' gaps 6 to 15% narrower.", "4H-SiC": {"valence": -0.68, "conduction": 3.01}}}, "binding_energy_eV": {"against a free Cl atom": {"with both in charge 0": {"HSE06": 3.86, "HISS": 3.97, "r²SCAN": 4.04}, "at the valence edge": {"HSE06": 2.46, "HISS": 2.32, "r²SCAN": 3.11}, "at mid-gap": {"HSE06": 3.86, "HISS": 3.97, "r²SCAN": 4.04}, "at the conduction edge": {"HSE06": 3.49, "HISS": 3.53, "r²SCAN": 3.81}}}, "reaction_energy_at_mid-gap_eV": {"exchanging atoms with Cl₂ molecules": {"HSE06": -2.56, "HISS": -2.77, "r²SCAN": -2.74}, "from HCl, giving off 1/2 H₂": {"HSE06": -1.58, "HISS": -1.75, "r²SCAN": -1.77}}, "effect on the gap of 4H-SiC": {"bare, it has a deep level in the gap; with the passivant, it is neutral across the gap": ["HSE06", "HISS", "r²SCAN"]}, "lowest_held_charges_as_the_Fermi_level_rises_through_that_gap": {"bare": {"HSE06": ["+1", "0", "−1"], "HISS": ["+1", "0", "−1"], "TASK": ["+1", "0", "−1"], "r²SCAN": ["+1", "0", "−1"]}, "passivated": {"HSE06": ["0"], "HISS": ["0"], "r²SCAN": ["0"]}}, "charge_transition_levels_eV": {"bare": {"+1/0": {"HSE06": 1.41, "HISS": 1.66, "TASK": 1.07, "r²SCAN": 0.93}, "0/−1": {"HSE06": 2.77, "HISS": 3.23, "TASK": 2.63, "r²SCAN": 2.37}}, "passivated": "No deep level was found."}, "agreement_of_the_functionals": {"spread_of_the_binding_energy_at_mid-gap": "0.18 eV, or 5% of HSE06's binding energy", "all_give_the_reaction_with_the_elements_one_sign": true, "all_give_one_effect_on_the_gap": true}, "bare_at_mid-gap_in_HSE06": [{"charge": "0", "net_spin_moment_mu_B": 1, "atoms": [{"atom": "Si1", "bonds_angstrom": {"N2": 1.78, "C20": 1.91, "C8": 1.935}, "bond_angles_degrees": [106.2, 108.5, 115.8], "iao_charge": 0.86, "iao_charge_in_the_clean_stack": 1.02}], "largest_move_of_a_host_atom_angstrom": {"within 5 Å": 0.01, "beyond": 0.01}, "hirshfeld_spins": {"Si1": 0.6}, "hyperfine_couplings_MHz": [{"atom": "Si1", "isotope": "Si-29", "isotropic": -722.8, "principal_values": [-861.8, -653.7, -652.9]}, {"atom": "C20", "isotope": "C-13", "isotropic": 35.4, "principal_values": [29.4, 29.8, 47.1]}, {"atom": "C8", "isotope": "C-13", "isotropic": 34.1, "principal_values": [28.0, 28.3, 46.1]}, {"atom": "Si21", "isotope": "Si-29", "isotropic": -26.0, "principal_values": [-31.3, -23.6, -23.0]}], "localised_orbitals": [{"eV": 0.82, "spin": "up", "filling": 1.0, "share_on_the_near_atoms": 0.86, "largest_shares": {"Si1": 0.5, "C20": 0.09, "C8": 0.08}}, {"eV": 3.35, "spin": "down", "filling": 0.0, "share_on_the_near_atoms": 0.79, "largest_shares": {"Si1": 0.46}}], "included_correction_for_periodic_images_eV": 0.0}], "passivated_in_HSE06": [{"charge": "0", "net_spin_moment_mu_B": 0, "atoms": [{"atom": "Cl252", "bonds_angstrom": {"Si1": 2.017}, "iao_charge": -0.24}, {"atom": "Si1", "bonds_angstrom": {"N2": 1.759, "C20": 1.883, "C8": 1.911, "Cl252": 2.017}, "bond_angles_degrees": [103.5, 105.6, 108.1, 110.2, 111.4, 117.2], "iao_charge": 1.17, "iao_charge_in_the_clean_stack": 1.02}], "new_bonds_angstrom": {"Si1–Cl252": 2.02}, "largest_move_of_a_host_atom_angstrom": {"within 5 Å": 0.2, "beyond": 0.08}, "included_correction_for_periodic_images_eV": 0.0, "near_atoms_angstrom": {"Si1": [0.56, 0.19, 0.82], "Cl252": [-0.56, -0.19, -0.82], "N2": [0.46, 1.94, 0.98], "C20": [-0.37, -0.58, 2.26], "C8": [2.3, -0.57, 0.66], "Si11": [-1.13, 2.69, 0.79], "O210": [-1.79, 2.47, -0.68], "Si29": [-2.17, 0.06, 2.28], "O245": [1.18, -1.71, -2.57], "O229": [0.72, 0.8, -3.19], "Si19": [-0.34, -2.47, 2.28], "O207": [-2.23, -2.55, -0.52], "Si7": [2.21, -2.54, 0.7], "Si176": [3.43, 0.24, -0.66], "Si17": [1.41, 2.57, 2.32], "Si33": [0.5, 0.04, 3.84], "Si21": [3.17, 0.04, 2.31], "O197": [-2.77, -0.98, -2.73], "Si179": [-2.42, -2.44, -2.12]}}], "charges_tried_and_not_held_with_the_passivant": {"r²SCAN": {"+2": "a hole lay in the stack's own filled states, wholly or in part", "+1": "a hole lay in the stack's own filled states, wholly or in part"}}, "run_times": ["r²SCAN relaxation in our DFT code, 5 runs (250 to 251 atoms): 35 to 96 s each on 16 vCPUs (AMD EPYC).", "search of the defect's forms with the learned potential PET-MAD, 3 runs (250 to 251 atoms): 246 to 310 s each on 16 vCPUs (Intel Xeon).", "r²SCAN single point with a search for lower states in our DFT code, 4 runs (250 to 251 atoms): 76 to 328 s each on 16 vCPUs (AMD EPYC, Intel Xeon).", "r²SCAN rough single points on the proposed forms in our DFT code, 2 runs (250 to 251 atoms): 55 to 67 s each on 16 vCPUs (Intel Xeon).", "HSE06 relaxation in our DFT code (251 atoms): 246 s on 16 vCPUs (AMD EPYC).", "HSE06 single point with a search for lower states in our DFT code, 4 runs (250 to 251 atoms): 25 to 39 s each on one H200.", "HSE06 relaxation in our DFT code, 3 runs (250 atoms): 13 to 22 s each on one H200.", "HISS single point with a search for lower states in our DFT code, 4 runs (250 to 251 atoms): 39 to 83 s each on one H200.", "TASK single point with a search for lower states in our DFT code, 4 runs (250 to 251 atoms): 71 to 154 s each on 16 vCPUs (AMD EPYC).", "r²SCAN relaxation in our DFT code, 3 runs (251 atoms): 9 to 18 s each on one H100.", "relaxations with a learned potential, and not DFT, 2 runs (251 atoms): 7 to 12 s each on one shared H100.", "r²SCAN single point with a search for lower states in our DFT code (251 atoms): 12 s on one H100.", "HSE06 relaxation in our DFT code (251 atoms): 13 s on one H100.", "HSE06 single point with a search for lower states in our DFT code (251 atoms): 29 s on one H100.", "HISS single point with a search for lower states in our DFT code (251 atoms): 45 s on one H100."]}